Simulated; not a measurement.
{"formula": "Mo2RhPt5", "space_group": "Amm2", "property": "Bader charges", "method": {"name": "r²SCAN, with Bader's analysis of the density", "program": "our DFT code", "known_error": "In our tests on over 100 crystals, our DFT code's and VASP's mean charges of an element differed by 0.01 e in the median, and by about 0.3 e at most, in perchlorates, where our DFT code's match a calculation with all the electrons."}, "notes": ["Sites are numbered by element in the order of the structure's list, and are given only where an element's atoms differ by 0.05 e or more.", "A Bader charge is not an oxidation state: in a salt it's usually smaller, and in an alloy it also counts how the atoms share the space.", "Our own script averages the atoms' charges, and gives any maximum of the density on a bond between two like atoms of a non-metal or metalloid to those atoms.", "Electrons between the atoms, as in an electride, count as an atom's unless the density has a maximum there.", "The values leave out spin–orbit coupling."], "structure": {"cell": {"a": 4.578, "b": 5.49, "c": 9.581}, "sites": [["Mo", "2a", 0, 0, 0], ["Mo", "2b", 0.5, 0, 0.3366], ["Rh", "2a", 0, 0, 0.4949], ["Pt", "2b", 0.5, 0, 0.8393], ["Pt", "4d", 0, 0.2435, 0.2527], ["Pt", "4e", 0.5, 0.245, 0.0828]], "relaxed_in": "r²SCAN", "starting_structure": "a calculated one from the Open Quantum Materials Database"}, "values": {"mean_charges_e": {"Mo": 1.24, "Rh": -0.14, "Pt": -0.47}, "charges_of_unlike_sites_e": {"Pt1": -0.42, "Pt2": -0.49, "Pt3": -0.47}, "mean_basin_volumes_Å3": {"Mo": 12.2, "Rh": 14.4, "Pt": 16.3}}, "ground_state": {"method": "r²SCAN", "program": "our DFT code", "energy_above_hull_meV_per_atom": 69, "magnetic_order": "none"}, "run_times": {"this_property": ["Our DFT code, r²SCAN single point with Bader charges (8 atoms, 768 k-points): 54 s on 4 vCPUs (AMD EPYC)."]}}